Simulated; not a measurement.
{"formula": "PdPt14Zn", "space_group": "Amm2", "property": "orbital make-up of the electronic states", "method": {"name": "r²SCAN, with Löwdin's projections of the states", "program": "our DFT code", "known_error": "In our tests on 61 crystals, our DFT code and VASP agreed within 0.05 eV on a centre and 1 point on a share nine times in ten, but another choice of orbitals often changes a share by 10 to 60% of itself, and typically moves a centre by 0.1 eV, or by 0.3 for an early metal's d and 0.7 for a metal's p."}, "notes": ["Our DFT code projects the states on free atoms' orbitals, made orthogonal by Löwdin's method, and our own script averages over energy, so counts and shares are approximate.", "A shell's centre is the mean energy of the middle 80% of its filled states, over all its element's atoms, and its marks are the means around their 10% and 90% points. Its count includes its share of the bonds, so a formally empty shell has one too.", "In our tests against measurement (in arXiv:1505.05245 and arXiv:2007.11150), r²SCAN put the d states of Zn and Cd 1.6 to 3.2 eV too high.", "Energies are from the Fermi level, and states are counted down to −12 eV, or −17 for Zn 3d. A shell may have gaps between its marks, so its centre is a mean and needn't be a level. Weight in a distant band can pull a mark far out, and the centre too.", "Densities of states are of both spins, and are converged to about 5%, except beside narrow peaks and in dips. Those at the Fermi level are averaged over about 0.1 eV, so beside a steep edge they take in its tail.", "The rest of the states lies in shells that aren't named, such as most elements' outer s, or in no orbital, as between the atoms. Most metals' empty p shells aren't projected on, so their neighbours' counts and shares take in part of that weight.", "These states are calculated without spin–orbit coupling, which would split Pt 5d."], "structure": {"cell": {"a": 9.245, "b": 5.498, "c": 9.557}, "sites": [["Pd", "2a", 0, 0, 0], ["Pt", "2b", 0.5, 0, 0.1758], ["Pt", "2b", 0.5, 0, 0.6749], ["Pt", "4c", 0.2436, 0, 0.3399], ["Pt", "4c", 0.2489, 0, 0.8386], ["Pt", "4d", 0, 0.2484, 0.7503], ["Pt", "4e", 0.5, 0.2496, 0.4256], ["Pt", "8f", 0.2459, 0.249, 0.5884], ["Zn", "2a", 0, 0, 0.5023]], "relaxed_in": "r²SCAN", "starting_structure": "a calculated one from the Alexandria database"}, "values": {"filled_shells": {"Pd 4d": {"electrons_per_atom": 9.3, "centre_eV": -2.9, "lower_mark_eV": -5.5, "upper_mark_eV": -0.7}, "Pt 5d": {"electrons_per_atom": 9.0, "centre_eV": -3.37, "lower_mark_eV": -6.1, "upper_mark_eV": -0.6}, "Zn 3d": {"electrons_per_atom": 10.0, "centre_eV": -7.19, "lower_mark_eV": -7.4, "upper_mark_eV": -6.0}}, "states_at_the_fermi_level_per_eV_per_atom": 1.54, "mean_states_per_eV_per_atom_in_ranges_from_the_fermi_level": {"−1.5 to 0 eV": 1.28, "−0.3 to 0 eV": 1.47, "0 to 0.3 eV": 1.31, "0 to 1.5 eV": 0.53}, "shares_at_the_fermi_level_percent": {"Pt 5d": 89, "Pd 4d": 6, "the rest": 5}, "states_at_the_fermi_level_per_eV_per_atom_of_its_element": {"Pd 4d": 1.36, "Pt 5d": 1.57, "Zn 3d": 0.012}}, "ground_state": {"method": "r²SCAN", "program": "our DFT code", "energy_above_hull_meV_per_atom": 37, "magnetic_order": "none"}, "notes_on_the_results": {"notes": ["Within 1.5 eV of the Fermi level the density of states, per eV and atom and averaged over about 0.1 eV, is highest (1.54) at the Fermi level. Within 1.5 eV of the Fermi level it is lowest (0.27) at +1.05 eV."]}, "run_times": {"this_property": ["Our DFT code, r²SCAN single point with density of states (16 atoms, 256 k-points, 1,372-point k-mesh for the density of states): 3.3 min on 16 vCPUs (Intel Xeon)."]}}